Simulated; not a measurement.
{"formula": "Tl2CS3", "space_group": "C2/c", "property": "spin–orbit splittings at the band edges", "method": {"name": "r²SCAN with spin–orbit coupling", "program": "dft", "known_error": "In our tests on 11 semiconductors with no atom heavier than tellurium, r²SCAN's split-off energies were typically 5% under the measured ones (in Carrier and Wei, arXiv:cond-mat/0403409), while its gaps are usually too narrow, and its spin splittings have had only one test against measurement (Sakano et al., arXiv:1205.3005)."}, "notes": ["The bands, and so the gap, were made self-consistent with spin–orbit coupling, with no atom moved.", "The crystal has an inversion, which with time reversal keeps every level twofold, so no band's spins are split.", "Coordinates of k are in the reciprocal axes of the conventional cell.", "The remaining notes are on the crystal's structure and ground state.", "The gap in r²SCAN+rVV10 is typically 20 to 30% too narrow, by our tests."], "structure": {"cell": {"a": 11.365, "b": 6.227, "c": 9.114, "beta": 118.24}, "sites": [["Tl", "8f", 0.1614, 0.1761, 0.13], ["C", "4e", 0, 0.5456, 0.25], ["S", "4e", 0, 0.8219, 0.25], ["S", "8f", 0.1127, 0.4064, 0.4213]], "relaxed_in": "r²SCAN+rVV10", "starting_structure": "a calculated one from the Materials Project"}, "values": {"r²SCAN_gap_without_the_coupling_eV": 1.7, "r²SCAN_gap_with_the_coupling_eV": 1.63, "valence_top_at": "near k = (0.21, 0.46, 0.21)", "conduction_bottom_at": "near k = (0.49, 0.26, −0.51)", "valence_spin_splitting_meV": 0, "valence_spin_splitting_coefficient_α_eV_Å": 0, "conduction_spin_splitting_meV": 0, "conduction_spin_splitting_coefficient_α_eV_Å": 0}, "ground_state": {"method": "r²SCAN+rVV10", "program": "dft", "energy_above_hull_meV_per_atom": 90, "magnetic_order": "none"}, "notes_on_the_results": {"notes": ["Without the coupling, neither edge is a threefold level that lies clear of the other bands, so no split-off energy is given."]}, "run_times": {"this_property": ["r²SCAN single point, 2 runs (12 atoms): 7 s (32 k-points) and 16 s (144 k-points) on 4 vCPUs (AMD EPYC).", "r²SCAN single point with band energies (12 atoms, 32 k-points, bands at 88 k-points): 9 s on 16 vCPUs (AMD EPYC).", "r²SCAN single point with band energies, 2 runs (12 atoms, 32 k-points): 10 s (bands at 30 k-points) and 14 s (bands at 53 k-points) on 4 vCPUs (AMD EPYC).", "r²SCAN+SOC single point with band energies (12 atoms, 32 k-points, with a search for the band edges over many further k-points): 10 s on 16 vCPUs (AMD EPYC).", "Together these used 8.2 vCPU-minutes."]}}